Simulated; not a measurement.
{"formula": "BaIrO5", "space_group": "P-1", "property": "vacancy", "of": {"defect": "Ir vacancy", "charge": 0}, "method": {"name": "r²SCAN supercell, relaxed in a fixed cell", "program": "dft", "known_error": "In 25 pure metals the vacancy's energy was 0.3 eV from the measured one on average and up to 1.1 eV off, and five vacancies other than O's in compounds with a gap were 0.2 to 1.1 eV too low; no alloy or metallic compound was checked, and of magnetic compounds only two oxides, whose O vacancies were 0.3 and 0.9 eV too high."}, "notes": ["It is in an antiferromagnetic supercell of 112 atoms that repeats every 11.9 Å.", "In the compound the chemical potential of Ir is at most its element's, and wherever it is lower, the vacancy costs less by as much.", "Only the neutral defect was calculated, though in a crystal with a gap a charged one may cost less.", "The values leave out spin–orbit coupling.", "The remaining notes are on the crystal's structure and ground state.", "r²SCAN can choose the wrong magnetic order, or give one to a crystal that really has none."], "caution": "The crystal's structure or ground state is in some doubt; see the notes after the results.", "values": {"formation_energy_with_its_atom_put_in_its_element_eV": 2.79, "the_same_with_no_atom_moved_eV": 12.41, "element_as": "fcc Ir (space group Fm-3m)", "change_of_net_moment_muB": 0.8}, "structure": {"cell": {"a": 4.829, "b": 5.958, "c": 6.913, "alpha": 78.86, "beta": 83.51, "gamma": 89.91}, "sites": [["Ba", "2i", 0.1154, 0.2105, 0.1823], ["Ir", "2i", 0.4539, 0.6832, 0.3132], ["O", "2i", 0.1787, 0.7108, 0.1503], ["O", "2i", 0.2614, 0.8355, 0.4815], ["O", "2i", 0.2837, 0.396, 0.4865], ["O", "2i", 0.343, 0.0675, 0.8244], ["O", "2i", 0.3587, 0.5126, 0.8224]], "relaxed_in": "r²SCAN", "starting_structure": "a calculated one from the Alexandria database"}, "ground_state": {"method": "r²SCAN", "program": "dft", "energy_above_hull_meV_per_atom": 127, "magnetic_order": "antiferromagnetic"}, "notes_on_the_results": {"notes": ["Relaxing moves the nearest atoms: 6 O by between 0.63 Å inwards and 1.04 Å outwards. The distances that shorten by 0.4 Å or more, to under 3.6 Å, are 2 O–O from 2.60 to 1.21 Å, 1 O–O from 2.82 to 1.31 Å, 1 Ir–O from 3.79 to 2.94 Å, 2 O–O from 3.33 to 2.65 Å, 1 O–O from 3.59 to 2.69 Å, 1 O–O from 3.78 to 2.70 Å and 6 more, which may include new bonds. One further O atom moves by 0.6 Å.", "The crystal's gap in r²SCAN is 0.15 eV, and the vacancy leaves 2.0 electrons in it, about 0.1 eV above the valence band. In so small a cell, the vacancy's energy can lie 0.5 eV from a lone one's.", "One Ir lies 8.2 Å away, about as far as the supercell reaches, yet its bond to one O, which is 6.6 Å from the defect, goes from 2.03 to 2.16 Å. So the distortion may be that of the defect and its copies together, and a lone one's may differ. A learned potential (PET-OMat) gave DFT its first guess. It also pushed the atoms around this vacancy to look for other minima, and the lowest that it reached in that way led DFT to a higher form. DFT also started from the undistorted crystal, and that gave the form that counts. Ten further starting structures for DFT had a new bond or two between the vacancy's anions, or one anion moved into the empty site. Those gave no clearly lower form. Also relaxed: the same site from a pushed guess, 0.21 eV higher (its largest move is O's 1.11 Å, its shortest new contact is O–O at 1.21 Å and its highest filled level lies about 0.1 eV above the valence band); the same site from a starting structure with bonded anions, 0.78 eV higher (its largest move is O's 1.29 Å, its shortest new contact is O–O at 1.21 Å and its highest filled level lies about 0.1 eV above the valence band); the same site from a starting structure with bonded anions, 1.33 eV higher (its largest move is O's 1.87 Å, its shortest new contact is O–O at 1.27 Å and its highest filled level lies about 0.2 eV above the valence band); the same site from its first guess, 1.61 eV higher; the same site from a starting structure with an anion in the empty site, 2.08 eV higher; the same site from a starting structure with bonded anions, 2.37 eV higher; the same site from a starting structure with bonded anions, 2.54 eV higher; the same site from a starting structure with bonded anions, 2.56 eV higher; the same site from a starting structure with an anion in the empty site, 3.97 eV higher; the same site from a starting structure with an anion in the empty site, 4.66 eV higher; the same site from a starting structure with an anion in the empty site, 4.75 eV higher.", "The remaining notes are on the crystal's structure and ground state.", "In r²SCAN, a gap as narrow as this crystal's is often half the real one, or less."]}, "run_times": {"this_property": ["The learned potential PET-OMat, relaxations of a supercell with a vacancy (111 atoms, 1 defect position): 6.4 min on 16 vCPUs (AMD EPYC).", "r²SCAN relaxation in a fixed cell, 15 runs (8 k-points, spin-polarised): from 2.2 min (112 atoms, 8 steps) to 44 min (111 atoms, 41 steps) on 16 vCPUs, summing to 4.0 h.", "r²SCAN single point, 25 runs (spin-polarised): from 30 s (28 atoms, 32 k-points) to 7.0 min (112 atoms, 36 k-points) on 16 vCPUs, summing to 68 min.", "Together these used 84 vCPU-hours.", "Its runs, timed or not, include those on the perfect crystal, but not any shared ones behind its element's energy."]}}